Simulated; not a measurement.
{"formula": "FeZrI6", "space_group": "P-31m", "property": "magnetic ground state among collinear orders", "method": {"name": "r²SCAN+U+rVV10 (U = 2.5 eV on Fe)", "program": "dft", "known_error": "On oxides and halides with a U in our tests, it told rightly whether a magnet has a net moment or is an antiferromagnet in 158 of 184, missed measured ordered moments by 0.3 μB on average, and gave an order to 10 of 11 that really have none. Its competing phases and elements may have used any of our builds. Put on one zero, their energies agreed within 0.13 meV per atom in nine of ten, but about one magnetic run in fifty ended in another state."}, "notes": ["The moments are spins alone, and a site's is that within a sphere whose radius is about 0.4 of its atom's shortest bond.", "The values with spin–orbit coupling rest on a further run, with no atom moved and the spins started along c. All the others leave it out.", "In our tests on five chlorides and bromides, the gap in r²SCAN with a U was up to 1.5 eV too narrow.", "With spin–orbit coupling a gap in r²SCAN+U+rVV10 is usually too narrow, so it needn't be nearer the real one than the gap without."], "caution": "Some of these results are doubtful; see the notes after them.", "values": {"magnetic_order": "antiferromagnetic", "kind_of_order_is_decided_in_this_method": true, "net_moment_μB_per_formula_unit": 0.0, "site_moments_μB": {"Fe": [3.63, -3.63], "I": [0.03, -0.03]}, "with_spin_orbit": {"sizes_of_spin_moments_μB": {"Fe": 3.63}}, "without_it_on_the_same_k_points": {"sizes_of_spin_moments_μB": {"Fe": 3.63}}, "list_of_orders": [{"order": "the ground state's order (spins opposed in all of the Fe–Fe pairs at 6.66 Å and none at 7.20 Å)", "energy_meV_per_magnetic_atom": -6.0}, {"order": "spins opposed in all of the Fe–Fe pairs at 6.66 Å and 2/3 at 7.20 Å", "energy_meV_per_magnetic_atom": -5.0}, {"order": "spins opposed in none of the Fe–Fe pairs at 6.66 Å and 2/3 at 7.20 Å", "energy_meV_per_magnetic_atom": -1.8}, {"order": "parallel spins", "energy_meV_per_magnetic_atom": 0}]}, "structure": {"cell": {"a": 7.198, "c": 6.662}, "sites": [["Fe", "1a", 0, 0, 0], ["Zr", "1b", 0, 0, 0.5], ["I", "6k", 0.3215, 0, 0.2473]], "relaxed_in": "r²SCAN+U+rVV10 (U = 2.5 eV on Fe)", "starting_structure": "a calculated one from the Alexandria database"}, "ground_state": {"method": "r²SCAN+U+rVV10", "program": "dft", "energy_above_hull_meV_per_atom": 3}, "notes_on_the_results": {"notes": ["By their coarse meshes of k-points, the list's energies can be several meV off.", "The crystal's relaxation began in space group C2/m with 8 atoms in the primitive cell, and ended within 0.03 Å of the higher symmetry of space group P-31m.", "Spins are opposed in all of the Fe–Fe pairs at 6.66 Å and in none at 7.20 Å. The spins form alternating (001) layers, 6.7 Å apart. With its spins parallel, the net moment is 4.00 μB per formula unit, which counts the spin outside the spheres too.", "This is the lowest state found from nine collinear starts. The list's distances and energies, per Fe, are from rougher runs with fewer k-points, on the structure relaxed from parallel spins. With the two compared states relaxed and with the full k-points, this state lies 5.9 meV per Fe below parallel spins. The list leaves out the state without moments, which lies at +2062.", "The electrons with a U may settle in several states, and this is the lowest that a search found in this cell."]}}